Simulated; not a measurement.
{"material": "amorphous Ti₀.₆Al₀.₄O₁.₈ on Si", "family": "amorphous insulators on silicon, germanium and other cubic channels", "design": {"channel": "Si", "host": "Ti", "guest": "Al", "share": 0.4, "nitrogen": 0}, "what": "one cell of amorphous Ti₀.₆Al₀.₄O₁.₈", "formula": "Al16Ti24O72", "method": "Quenched from the melt with the learned potential PET-MAD, which also gave the vibrations, and relaxed with its cell in r²SCAN (our DFT code). The gap with vibrations is from one snapshot, so its difference from the gap at rest is noisy. A gap is at Γ. It passes over one filled level for every 20 anions, and up to as many empty ones that are spread over fewer than ten atoms. The optical permittivity is from r²SCAN in VASP.", "check_against_measurements": {"summary": "This method failed its check, against internal photoemission from one group on 12 channels and photoemission from seven groups on silicon. Between channels, a change in the insulator's conduction edge over the channel's valence edge was 0.68 eV off (root mean square), where 0.5 was allowed and predicting no change gives 0.70. A change of insulator was 0.69 eV off for electrons, against 0.64, and 0.87 for holes, against 0.92. Without silica, both were about twice as far off as predicting no change. Against internal photoemission, the conduction edges of insulators other than silica lay 0.5 eV too low on silicon, on average, and 0.5 eV too high on germanium. Barriers for holes were 0.7 eV too high on average, and Al₂O₃'s and HfO₂'s on silicon 0.9 to 2.3 eV too high. Nine of the alloy channels weren't compared, SiGe among them. The channel's gap, which the barrier for electrons subtracts, is unchecked, as are the density, the permittivity and the bonds.", "properties": {}}, "caveats": ["By our own rule, a cell is partly crystallised if its cations' strongest Bragg peak is over half a perfect crystal's. Glassy ones have 0.15 to 0.4 of it, and some lie between.", "The hybrid's gaps of these glasses can miss those of real films by about 2 eV either way. Silica's is 9.9 eV against a measured 8.9 (Afanas'ev and Stesmans, 2000)."], "quench_ps": 14.4, "partly_crystallised": false, "density_g_cm3": 3.035, "optical_permittivity_zz": 3.498, "gap_ev": {"r2scan": 3.337, "hse06": 4.586, "dielectric_dependent_pbe0": 5.718, "dielectric_dependent_pbe0_with_vibrations": 5.742}, "cations": {"Al": {"anions_around": 4.188, "median_bond_angstrom": 1.776}, "Ti": {"anions_around": 5.0, "median_bond_angstrom": 1.902}}, "largest_force_left_ev_angstrom": 0.048, "structure_from_learned_potential": {"lattice_angstrom": [[11.451, 0.0, 0.0], [0.0, 11.451, 0.0], [0.0, 0.0, 11.451]], "sites_fractional": [["O", 0.4495, 0.4962, 0.771], ["O", 0.8367, 0.88, 0.349], ["O", 0.3026, 0.3962, 0.2133], ["Ti", 0.7895, 0.8534, 0.9276], ["Al", 0.7807, 0.1226, 0.8659], ["O", 0.9571, 0.7001, 0.4017], ["O", 0.7005, 0.0052, 0.9406], ["Ti", 0.4008, 0.7248, 0.0732], ["Al", 0.3167, 0.211, 0.5352], ["O", 0.5626, 0.2719, 0.7723], ["Al", 0.1645, 0.8033, 0.9373], ["O", 0.3893, 0.6414, 0.2336], ["O", 0.0951, 0.5526, 0.1706], ["Al", 0.2124, 0.5733, 0.5325], ["Al", 0.6361, 0.8078, 0.6772], ["Al", 0.782, 0.0227, 0.5999], ["Ti", 0.1816, 0.8318, 0.6528], ["O", 0.2996, 0.1114, 0.4031], ["Ti", 0.4915, 0.5519, 0.6003], ["O", 0.017, 0.063, 0.1665], ["O", 0.4545, 0.1268, 0.5688], ["O", 0.5608, 0.6403, 0.044], ["Ti", 0.977, 0.1818, 0.2523], ["Ti", 0.5315, 0.9487, 0.9073], ["O", 0.9064, 0.8862, 0.8182], ["O", 0.9286, 0.1176, 0.8776], ["O", 0.0619, 0.5392, 0.5834], ["Al", 0.4638, 0.1706, 0.7197], ["O", 0.6643, 0.5105, 0.8596], ["O", 0.7587, 0.6724, 0.2245], ["O", 0.7384, 0.0464, 0.1756], ["O", 0.4319, 0.8406, 0.9664], ["O", 0.7846, 0.6888, 0.9741], ["O", 0.1218, 0.2679, 0.2787], ["O", 0.2389, 0.7617, 0.0744], ["Ti", 0.2851, 0.237, 0.3005], ["Ti", 0.5211, 0.0009, 0.4908], ["O", 0.864, 0.8967, 0.0495], ["O", 0.3617, 0.5975, 0.9758], ["O", 0.2187, 0.5306, 0.3833], ["O", 0.9966, 0.4526, 0.3673], ["Al", 0.654, 0.1159, 0.0717], ["O", 0.2975, 0.9745, 0.2318], ["O", 0.009, 0.3087, 0.696], ["O", 0.7425, 0.4712, 0.0858], ["O", 0.1623, 0.1901, 0.5576], ["Ti", 0.8664, 0.2469, 0.6634], ["Ti", 0.4715, 0.3311, 0.1481], ["O", 0.6847, 0.0434, 0.4839], ["O", 0.7053, 0.217, 0.9646], ["Ti", 0.4744, 0.7496, 0.3488], ["O", 0.4654, 0.0481, 0.8112], ["O", 0.409, 0.8779, 0.4205], ["O", 0.891, 0.2821, 0.1673], ["O", 0.5732, 0.6742, 0.645], ["Al", 0.7054, 0.6189, 0.0918], ["Al", 0.7258, 0.4365, 0.4773], ["O", 0.1774, 0.8012, 0.3641], ["Al", 0.8979, 0.8023, 0.6869], ["O", 0.3446, 0.2659, 0.6871], ["O", 0.3967, 0.1909, 0.191], ["Ti", 0.1226, 0.4471, 0.2787], ["O", 0.7326, 0.3927, 0.3323], ["O", 0.1931, 0.4432, 0.7936], ["O", 0.6248, 0.7616, 0.3959], ["O", 0.5914, 0.448, 0.5492], ["O", 0.7927, 0.3216, 0.7902], ["O", 0.3238, 0.49, 0.5944], ["O", 0.3421, 0.3212, 0.4231], ["O", 0.5005, 0.3866, 0.9933], ["Ti", 0.7793, 0.7207, 0.3663], ["Ti", 0.7514, 0.0219, 0.326], ["Ti", 0.4506, 0.994, 0.2021], ["Ti", 0.0876, 0.0597, 0.5704], ["O", 0.1023, 0.0049, 0.7222], ["O", 0.6158, 0.2503, 0.158], ["Al", 0.0175, 0.0032, 0.8461], ["Ti", 0.0527, 0.4523, 0.7335], ["O", 0.2221, 0.8039, 0.8004], ["Al", 0.3253, 0.4133, 0.7264], ["O", 0.7999, 0.5752, 0.4736], ["Al", 0.0054, 0.9329, 0.0925], ["O", 0.2326, 0.9562, 0.5561], ["O", 0.7462, 0.114, 0.716], ["O", 0.9211, 0.0931, 0.586], ["Al", 0.0991, 0.6905, 0.1121], ["Ti", 0.3815, 0.5067, 0.3171], ["O", 0.7749, 0.8688, 0.6211], ["Ti", 0.7491, 0.3516, 0.1876], ["O", 0.2443, 0.7123, 0.5774], ["O", 0.5146, 0.4381, 0.2531], ["O", 0.0748, 0.9907, 0.4049], ["O", 0.0951, 0.9429, 0.9662], ["O", 0.5459, 0.9124, 0.6115], ["O", 0.8639, 0.1289, 0.3527], ["O", 0.0252, 0.8103, 0.6106], ["Ti", 0.0262, 0.8387, 0.353], ["O", 0.6361, 0.8364, 0.8301], ["O", 0.0337, 0.8146, 0.1904], ["O", 0.446, 0.6069, 0.44], ["Ti", 0.8109, 0.5814, 0.852], ["Ti", 0.493, 0.5339, 0.9277], ["Al", 0.955, 0.559, 0.4667], ["O", 0.5544, 0.0257, 0.319], ["O", 0.4829, 0.8297, 0.1973], ["O", 0.0486, 0.7116, 0.9722], ["Ti", 0.2482, 0.9459, 0.3872], ["O", 0.8159, 0.3375, 0.5523], ["O", 0.82, 0.6786, 0.7327], ["O", 0.5184, 0.0385, 0.0573], ["O", 0.947, 0.506, 0.839], ["Ti", 0.6582, 0.3414, 0.8659]]}, "structure_after_r2scan": {"lattice_angstrom": [[11.277, -0.088, 0.012], [-0.088, 11.372, 0.096], [0.012, 0.096, 11.661]], "sites_fractional": [["O", 0.4492, 0.4951, 0.7732], ["O", 0.8369, 0.8804, 0.3464], ["O", 0.3023, 0.3961, 0.2173], ["Ti", 0.789, 0.8603, 0.9268], ["Al", 0.7818, 0.1351, 0.8602], ["O", 0.957, 0.7026, 0.4018], ["O", 0.699, 0.011, 0.9395], ["Ti", 0.4016, 0.7227, 0.0766], ["Al", 0.3228, 0.2133, 0.5336], ["O", 0.5574, 0.2696, 0.7804], ["Al", 0.1649, 0.8009, 0.9354], ["O", 0.3892, 0.64, 0.2355], ["O", 0.0922, 0.5528, 0.1758], ["Al", 0.2123, 0.5727, 0.5326], ["Al", 0.629, 0.8115, 0.6786], ["Al", 0.7792, 0.019, 0.5978], ["Ti", 0.1857, 0.8293, 0.6535], ["O", 0.3115, 0.1114, 0.4048], ["Ti", 0.4898, 0.5523, 0.5987], ["O", 0.0231, 0.064, 0.1665], ["O", 0.4609, 0.1319, 0.5702], ["O", 0.559, 0.6384, 0.0457], ["Ti", 0.9776, 0.1809, 0.2511], ["Ti", 0.5307, 0.9513, 0.9075], ["O", 0.9074, 0.887, 0.8166], ["O", 0.931, 0.1183, 0.8747], ["O", 0.0599, 0.5404, 0.5841], ["Al", 0.4625, 0.1681, 0.7192], ["O", 0.6724, 0.509, 0.8622], ["O", 0.7545, 0.6744, 0.2264], ["O", 0.7394, 0.0455, 0.1747], ["O", 0.4344, 0.8382, 0.9695], ["O", 0.7823, 0.6962, 0.9769], ["O", 0.121, 0.2678, 0.2867], ["O", 0.2381, 0.7604, 0.0725], ["Ti", 0.2872, 0.2374, 0.3023], ["Ti", 0.5173, 0.004, 0.4881], ["O", 0.867, 0.9051, 0.0441], ["O", 0.3577, 0.5944, 0.9779], ["O", 0.2181, 0.5292, 0.3867], ["O", 0.9916, 0.4531, 0.3727], ["Al", 0.6562, 0.1164, 0.0709], ["O", 0.2931, 0.9785, 0.2332], ["O", 0.0091, 0.3086, 0.6903], ["O", 0.7476, 0.4761, 0.0901], ["O", 0.1651, 0.1899, 0.5506], ["Ti", 0.8661, 0.2416, 0.6578], ["Ti", 0.4749, 0.3333, 0.1481], ["O", 0.6841, 0.0413, 0.4815], ["O", 0.7075, 0.2215, 0.9679], ["Ti", 0.4713, 0.7507, 0.3471], ["O", 0.4586, 0.0442, 0.8095], ["O", 0.407, 0.8775, 0.4181], ["O", 0.8961, 0.2856, 0.167], ["O", 0.5734, 0.6742, 0.646], ["Al", 0.7057, 0.6225, 0.0941], ["Al", 0.7219, 0.4339, 0.4751], ["O", 0.1769, 0.8006, 0.3604], ["Al", 0.8979, 0.8017, 0.6899], ["O", 0.343, 0.2636, 0.6853], ["O", 0.3967, 0.1919, 0.1926], ["Ti", 0.1186, 0.4477, 0.2849], ["O", 0.732, 0.3904, 0.3335], ["O", 0.1909, 0.4405, 0.793], ["O", 0.6232, 0.766, 0.3952], ["O", 0.587, 0.4459, 0.548], ["O", 0.7921, 0.3022, 0.7902], ["O", 0.3223, 0.4871, 0.5959], ["O", 0.3487, 0.3241, 0.421], ["O", 0.5014, 0.3871, 0.9947], ["Ti", 0.7767, 0.7203, 0.3659], ["Ti", 0.7479, 0.0205, 0.3236], ["Ti", 0.4486, 0.998, 0.2015], ["Ti", 0.0894, 0.0578, 0.57], ["O", 0.1057, 0.0091, 0.7206], ["O", 0.6187, 0.2509, 0.1587], ["Al", 0.0203, 0.0048, 0.8434], ["Ti", 0.0491, 0.4521, 0.7341], ["O", 0.2237, 0.8027, 0.8006], ["Al", 0.3243, 0.4101, 0.7271], ["O", 0.7961, 0.5749, 0.4723], ["Al", 0.0103, 0.9375, 0.0887], ["O", 0.2336, 0.956, 0.5543], ["O", 0.7444, 0.1058, 0.7139], ["O", 0.9202, 0.0912, 0.5823], ["Al", 0.0958, 0.6888, 0.1101], ["Ti", 0.3842, 0.5027, 0.3197], ["O", 0.7728, 0.8645, 0.6224], ["Ti", 0.7526, 0.3543, 0.1904], ["O", 0.2492, 0.7111, 0.5786], ["O", 0.5188, 0.441, 0.25], ["O", 0.0755, 0.99, 0.4029], ["O", 0.0989, 0.9428, 0.9623], ["O", 0.5394, 0.9132, 0.6076], ["O", 0.8629, 0.1294, 0.3509], ["O", 0.0277, 0.8103, 0.6151], ["Ti", 0.0245, 0.8405, 0.3442], ["O", 0.6338, 0.8414, 0.8276], ["O", 0.0325, 0.8148, 0.1845], ["O", 0.4454, 0.6062, 0.4396], ["Ti", 0.82, 0.5837, 0.863], ["Ti", 0.4894, 0.5352, 0.9277], ["Al", 0.9536, 0.5612, 0.4688], ["O", 0.5551, 0.027, 0.3175], ["O", 0.4795, 0.8325, 0.1971], ["O", 0.047, 0.7056, 0.9705], ["Ti", 0.2465, 0.9464, 0.3872], ["O", 0.809, 0.3341, 0.5525], ["O", 0.8308, 0.6714, 0.738], ["O", 0.5162, 0.0411, 0.0571], ["O", 0.9452, 0.4906, 0.8466], ["Ti", 0.6588, 0.3412, 0.8667]]}, "run_times": ["r²SCAN and HSE06 on the channel's crystal in our DFT code (8 atoms): 26 s on 16 vCPUs (Intel Xeon).", "melt, quench and vibrations of the glass with PET-MAD, 6 runs (112 atoms): 2,667 to 2,996 s each on 4 vCPUs (AMD EPYC).", "r²SCAN relaxation of the glass in our DFT code, 6 runs (112 atoms): 187 to 575 s each on 16 vCPUs (AMD EPYC, Intel Xeon).", "levels of the glass in our DFT code, once with HSE06 and twice with dielectric-dependent PBE0, 6 runs (112 atoms): 313 to 1,207 s each on 16 vCPUs (AMD EPYC, Intel Xeon).", "melt and quench of the insulator on the channel with PET-MAD, 10 runs (230 atoms): 510 to 1,235 s each on 16 vCPUs (AMD EPYC, Intel Xeon).", "r²SCAN relaxation of the stack in our DFT code, 10 runs (230 atoms): 140 to 668 s each on 16 vCPUs (AMD EPYC, Intel Xeon)."]}